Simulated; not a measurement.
{"formula": "La4O4Se2S", "space_group": "Amm2", "property": "band gap", "method": {"name": "HSE06, without phonons or spin–orbit coupling, but for the values that name the coupling", "program": "dft", "known_error": "In our tests on 150 semiconductors to which it gave 1 to 4 eV, HSE06 missed the measured gap by 0.3 eV on average, and was up to about 1 eV too narrow in ionic ones."}, "notes": ["Coordinates of k are in the reciprocal axes of the conventional cell."], "values": {"band_gap_eV": 2.53, "gap_type": "direct", "valence_top_at": "zone-boundary point k = (0.5, 0, 0)", "conduction_bottom_at": "zone-boundary point k = (0.5, 0, 0)", "least_direct_gap_eV": 2.53, "band_gap_with_spin_orbit_eV": 2.49}, "structure": {"cell": {"a": 8.497, "b": 4.082, "c": 13.141}, "sites": [["La", "2a", 0, 0, 0], ["La", "2b", 0.5, 0, 0.0249], ["La", "4c", 0.2326, 0, 0.6913], ["O", "2a", 0, 0, 0.5889], ["O", "2b", 0.5, 0, 0.6232], ["O", "4c", 0.2415, 0, 0.0948], ["Se", "4c", 0.3543, 0, 0.3633], ["S", "2a", 0, 0, 0.3149]], "relaxed_in": "r²SCAN", "starting_structure": "a calculated one, made by putting other elements into a structure from the Materials Project or the Crystallography Open Database and relaxing it with the learned potential PET-OMat"}, "ground_state": {"method": "r²SCAN", "program": "dft", "energy_above_hull_meV_per_atom": 2, "band_gap_eV": 1.96, "magnetic_order": "none"}, "notes_on_the_results": {"notes": ["The gap with spin–orbit coupling is HSE06's, less the 0.04 eV that the coupling takes from the gap in r²SCAN on this structure."]}, "run_times": {"this_property": ["HSE06 single point with band energies (11 atoms, 48 k-points, bands at 1 k-point): 32 s on 16 vCPUs (AMD EPYC).", "r²SCAN+SOC single point with band energies (11 atoms, 48 k-points, with a search for the band edges over many further k-points): 59 s on 16 vCPUs (AMD EPYC).", "Together these used 24 vCPU-minutes.", "Of these, the runs added for a study of the band edges with spin–orbit coupling (methods run: r²SCAN+SOC) used 16 vCPU-minutes.", "A calculation may also rest on runs that weren't added for it."]}}